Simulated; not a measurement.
{"formula": "PdPS", "space_group": "Pbcn", "property": "point defect", "of": {"defect": "P vacancy"}, "method": {"name": "HSE06 supercell at one k-point, with the atoms held where r²SCAN+rVV10 left them after a search in PBEsol, and corrected for its size", "program": "VASP 6.6.1, with our DFT code for the band gap and the permittivities, and pydefect 0.10.1 for the correction", "known_error": "This sort of defect wasn't checked systematically, but donors' levels deeper than 0.1 eV were 0.3 eV from measured ones on average, and anion vacancies' 0.5 eV."}, "notes": ["Charges from +3 to −1 were calculated, in a supercell of 96 atoms whose images lie 11.4 Å apart. There, at one mean-value k-point, away from Γ, VASP relaxed 15 defect structures with PBEsol, and then, with r²SCAN+rVV10, the best at each charge that the defect held. A relaxation stops, often at its first step in the second functional, once it is predicted to gain under 4 meV more in the first or 8 meV in the second, and that gain is counted. One that runs out of steps may have up to 50 meV left. The size correction (after Kumagai and Oba) uses a static permittivity taken as 8.4 to 15.9 by axis. In our DFT code's perturbation theory with r²SCAN a polar vibration is too near zero in frequency to fix the permittivity, and that vibration is taken as real and very soft."], "caution": "Some of these results are doubtful; see the notes after them.", "structure": {"cell": {"a": 13.397, "b": 5.686, "c": 5.705}, "sites": [["Pd", "8d", 0.1128, 0.2468, 0.1588], ["P", "8d", 0.0815, 0.1305, 0.7811], ["S", "8d", 0.1525, 0.364, 0.5455]], "relaxed_in": "r²SCAN+rVV10", "starting_structure": "a calculated one from the Materials Project"}, "values": {"host_band_gap_eV": 1.81, "stable_charges": [0], "further_charges_may_be_stable": true, "transition_levels": []}, "ground_state": {"method": "r²SCAN+rVV10", "program": "our DFT code", "energy_above_hull_meV_per_atom": 0, "magnetic_order": "none"}, "notes_on_the_results": {"notes": ["VASP then ran HSE06 on three of the defect's structures and on the perfect cell, with the atoms held. Those are the states that were stable in r²SCAN or might become so, and the hybrid hasn't tested any other charge. The valence-band top is the perfect cell's highest level, moved by r²SCAN's step from its k-point to the true top, and the gap of 1.8 eV is HSE06's by our DFT code.", "A carrier is widely spread in the hybrid. In so small a cell its exchange with itself and the size correction then make its level too deep, so that isn't settled.", "A charge of +1 or −1 isn't counted, since its last carriers may belong to the host, and stay near the defect only in so small a cell. But it may be a real state of the defect.", "As the Fermi level rises through the gap, the defect's charge seems to go from +1 to 0, then −1. (+1/0) isn't settled, and came out 0.89 eV above the valence-band top and 0.92 eV below the conduction-band bottom. (0/−1) isn't settled, and came out 1.44 eV above the valence-band top and 0.37 eV below the conduction-band bottom.", "Counting from the valence-band top, the study from r²SCAN+rVV10's energies, in the same gap, has no level in the gap.", "At a charge of +1, one S atom nearby moves 1.8 Å, into the empty site, and then has 1 P at 2.16 Å and 2 Pd at 2.39 Å. At a charge of 0, with one unpaired electron and 43% of the atoms' spin on two Pd, one S atom nearby moves 1.9 Å, into the empty site, and then has 1 P at 2.16 Å and 2 Pd at 2.37 to 2.40 Å. At a charge of −1, one S atom nearby moves 1.9 Å, into the empty site, and then has 1 P at 2.16 Å and 2 Pd at 2.36 to 2.40 Å.", "At a charge of −1 a carrier has a wide orbital, which in so small a cell gains up to 0.08 eV too much by exchange with itself, so it may be bound that much less.", "At a charge of +1, 0 and −1 it has in effect become S on P's site beside a vacancy of S. No barrier to that change was calculated, so a plain vacancy may persist, with other levels. Only the nearest neighbours are listed, so longer bonds may be left out.", "The remaining notes are on the crystal's structure and ground state.", "Learned potentials relaxed some other structures of this formula and put them higher, and DFT didn't calculate them, so one may still be lower.", "At its size, the gap in r²SCAN+rVV10 is typically 20 to 40% too narrow, by our tests, and can be under half the real one."]}, "run_times": {"this_property": ["Our DFT code, r²SCAN single point (24 atoms, 24 k-points): 19 s on 4 vCPUs (Intel Xeon 6975P-C).", "Our DFT code, r²SCAN single point (24 atoms, 100 k-points): 8 s on 16 vCPUs (AMD EPYC).", "Our DFT code, r²SCAN single point with band energies, 2 runs (24 atoms): 10 s (75 k-points, bands at 4 k-points) and 24 s (24 k-points, bands at 73 k-points) on 16 vCPUs.", "Our DFT code, r²SCAN single point with band energies, 3 runs (24 atoms, 24 k-points): from 17 s (bands at 31 k-points) to 67 s (bands at 41 k-points) on 4 vCPUs, summing to 1.9 min.", "Our DFT code, HSE06 single point with band energies (24 atoms, 36 k-points, bands at 4 k-points): 3.2 min on 32 vCPUs (AMD EPYC).", "Our DFT code, r²SCAN DFPT Γ-point phonons, permittivity and Born charges with their ground state (24 atoms, 60 k-points, further k-points of its own for the field's response): 2.9 min on 16 vCPUs (AMD EPYC).", "pydefect, finite-size charge corrections, 17 runs: 2 to 4 s each on 4 vCPUs, summing to 45 s.", "Its runs, timed or not, include those on the perfect crystal, and the semilocal search for the defect's structures."]}}